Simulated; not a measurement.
{"formula": "In2O3", "space_group": "Pbcn", "property": "point defect", "of": {"defect": "interstitial O"}, "method": {"name": "r²SCAN supercell at one k-point, searched from several starting structures in PBEsol, relaxed in VASP, given its energies by single points in our DFT code, corrected for its size, and set against HSE06's band edges", "program": "VASP 6.6.1 for the supercells' structures, with our DFT code for their energies, our DFT code for the band edges and the permittivity, and pydefect 0.10.1 for the correction", "known_error": "This sort of defect wasn't checked systematically, but donors' levels deeper than 0.1 eV were 0.4 eV from measured ones on average, and anion vacancies' 0.6 eV; formation energies were 0.5 eV off for Schottky and Frenkel pairs, nearly all in halides, and a like calculation of neutral oxygen vacancies was 0.8 eV off. All those tests but the oxygen vacancies' had VASP's energies for the supercells, and not our DFT code's. The cells weren't relaxed again in our DFT code, which would usually change the energies only slightly."}, "notes": ["Charges from +2 to −2 were calculated, in a supercell of 80 atoms whose images lie 11.0 Å apart. There, at one mean-value k-point, away from Γ, VASP relaxed 21 defect structures with PBEsol, and then, with r²SCAN, the best at each charge that the defect held. A relaxation stops, often at its first step in the second functional, once it is predicted to gain under 4 meV more in the first or 8 meV in the second, and that gain is counted. One that runs out of steps may have up to 50 meV left. The size correction (after Kumagai and Oba) uses a static permittivity of 12.1 to 15.0 by axis.", "O₂ is taken as no richer than at 1000 K and 1 bar, and all else is at 0 K.", "The remaining notes are on the crystal's structure and ground state.", "The gap of an oxide of Zn, Cd, In or tetravalent Sn in r²SCAN is often half the real one."], "caution": "The crystal's structure or ground state is in some doubt; see the notes after the results.", "values": {"host_band_gap_eV": 2.48, "stable_charges": null, "transition_levels": [{"charges": "+2/+1", "above_valence_band_eV": null, "below_conduction_band_eV": null}, {"charges": "+1/0", "above_valence_band_eV": null, "below_conduction_band_eV": null}], "formation_energy_with_fermi_level_at_valence_band_top_eV": {"+2": 1.34, "+1": null, "0": 2.98, "-1": 5.99, "-2": 8.48}, "formation_energy_with_fermi_level_in_mid_gap_eV": 2.98, "growth_for_these_energies": {"favours_the_defect": "most", "chemical_potentials_from_elements_at_0_K_eV": {"O": -1.1}, "in_equilibrium_with": ["O₂ gas at 1000 K and 1 bar"]}, "opposite_growth": {"chemical_potentials_from_elements_at_0_K_eV": {"O": -2.87}, "in_equilibrium_with": ["solid InO from Alexandria"], "adds_to_formation_energy_eV": 1.77}, "unpaired_electrons": {"+2": 0, "+1": 1, "0": 0}}, "structure": {"cell": {"a": 7.974, "b": 5.516, "c": 5.611}, "sites": [["In", "8d", 0.1146, 0.2475, 0.0288], ["O", "4c", 0, 0.9573, 0.25], ["O", "8d", 0.1508, 0.3903, 0.3955]], "relaxed_in": "r²SCAN", "starting_structure": "a calculated one from the Materials Project"}, "ground_state": {"method": "r²SCAN", "program": "our DFT code", "energy_above_hull_meV_per_atom": 39, "magnetic_order": "none"}, "notes_on_the_results": {"notes": ["Aligned by the mean electrostatic potential, HSE06's valence-band top lies 0.74 eV below r²SCAN's, and its conduction-band bottom 0.15 eV above r²SCAN's, whose gap is 1.59 eV with the supercell's settings. Unless it is said below, a deep level stays put while those edges move, so its depth changes by that edge's shift.", "The formation energies and levels are from single points in our DFT code with r²SCAN, at the same k-point, on the structures that VASP relaxed: the perfect cell's and the defect's at charges of +2, +1, 0, −1 and −2. The elements' energies are our DFT code's too, as the chemical potentials are. The structures, the spins, the orbitals that decide which states count and the relaxation that follows a capture are VASP's. So are r²SCAN's own gap and band edges above.", "At a charge of 0, it has 1 O at 1.51 Å. At a charge of +1, with one unpaired electron and 57% of the atoms' spin on two O, it has 1 O at 1.43 Å, and one O atom has moved 0.7 Å away from it. At a charge of +2, it has 2 O at 1.46 to 1.49 Å.", "At a charge of −2 it or the atoms near it can rearrange, but the best such structure that was found seems to miss being stable by 0.55 eV (which isn't settled) where it comes nearest: it has 4 In at 2.15 to 2.18 Å and 3 O at 2.37 to 2.52 Å, and one O atom has moved 1.2 Å away from it.", "From its element at 0 K, whatever else that would form, it costs 1.10 eV less.", "The following capture's numbers are only for information, and aren't settled, since the energy of one of its two charges isn't. At a charge of +1 the defect can capture an electron from the conduction-band bottom, which frees 1.53 eV. The atoms then move, by 2.0 amu^½ Å in mass-weighted distance, and give 0.68 eV to phonons, so the emission peaks at 0.84 eV. Of that relaxation, 0.25 eV is the correction for the cell's size, mostly for the ions' polarisation beyond it. The motion and its forces are only those within the cell. By the forces that set off that motion, the phonons' mean energy is 64 meV, and so the Huang–Rhys factor is 11. That makes the band 0.49 eV wide at half its height in the cold, and 0.53 eV at 300 K. The two states' parabolas cross 0.26 eV up, which is the classical barrier to capture without light. Any error in HSE06's gap passes into these energies. Stiff modes rule the phonons' mean energy, so the Huang–Rhys factor is a lower bound. In our tests in GaN, this method's emission peaks were 0.15 to 0.9 eV too low.", "This method gives each carrier all of its band edge's move from r²SCAN to HSE06, or none of it, though a carrier may really take a part. Carriers that several atoms near the defect share are given none, which may leave the calculated state too low at a charge of +1. So the energy at a charge of +1 turns on that, and isn't settled. That leaves the list of stable charges and the levels (+2/+1) and (+1/0) unsettled.", "These numbers aren't settled, and are only for information. The charges that came out stable are +2, +1 and 0. With the Fermi level at the valence-band top, the formation energy came out at 2.03 eV at a charge of +1. Counted from the valence-band top, the runs put the level (+2/+1) at 0.68 eV and the level (+1/0) at 0.95 eV.", "Each charge's spin was chosen at a k-point that splits degenerate levels, and in PBEsol unless another came close there, so a higher one may be the true one. Only its likeliest places were calculated, so a lower one may have been missed. Only the nearest neighbours are listed, so longer bonds may be left out. HSE06 often makes so wide a gap too narrow, by a few tenths of an eV or, in the widest, by over 2 eV, so levels may lie further from one edge or both than is given, and one just inside the true gap may be missed. The edges' error also passes into the formation energies of charged states, and of those with a shallow or localised carrier.", "The remaining notes are on the crystal's structure and ground state.", "The crystal lies 39 meV per atom above another structure of this formula, a measured one (COD 2310009) in space group Ia-3."]}, "run_times": {"this_property": ["Our DFT code, r²SCAN single point, 7 runs: from 10 s (20 atoms, 36 k-points) to 82 s (81 atoms, 1 k-point, spin-polarised, charged cell) on 4 vCPUs, summing to 4.7 min.", "Our DFT code, HSE06 single point with band energies (20 atoms, 32 k-points, bands at 2 k-points): 2.6 min on 16 vCPUs (Intel Xeon).", "Our DFT code, r²SCAN single point with band energies (20 atoms, 90 k-points, bands at 4 k-points): 10 s on 4 vCPUs (AMD EPYC).", "Our DFT code, r²SCAN DFPT Γ-point phonons, permittivity and Born charges with their ground state (20 atoms, 72 k-points, further k-points of its own for the field's response): 2.3 min on 16 vCPUs (AMD EPYC).", "pydefect, finite-size charge corrections, 22 runs: 2 to 4 s each on 4 vCPUs (AMD EPYC), summing to 47 s.", "Its runs, timed or not, include those on the perfect crystal, and any on an element, but not those behind its hull of competing phases."]}}